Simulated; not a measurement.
{"formula": "Sc6CuIn2", "space_group": "P-62m", "property": "Bader charges", "method": {"name": "r²SCAN, with Bader's analysis of the density", "program": "our DFT code", "known_error": "In our tests on over 100 crystals, our DFT code's and VASP's mean charges of an element differed by 0.01 e in the median, and by about 0.3 e at most, in perchlorates, where our DFT code's match a calculation with all the electrons."}, "notes": ["A Bader charge is not an oxidation state: in a salt it's usually smaller, and in an alloy it also counts how the atoms share the space.", "Our own script averages the atoms' charges, and gives any maximum of the density on a bond between two like atoms of a non-metal or metalloid to those atoms.", "Electrons between the atoms, as in an electride, count as an atom's unless the density has a maximum there.", "The remaining notes are on the crystal's structure and ground state.", "r²SCAN can give a metal moments that are too large, or that the real one lacks, and can choose the wrong order."], "values": {"mean_charges_e": {"Sc": 1.25, "Cu": -2.9, "In": -2.31}, "mean_basin_volumes_Å3": {"Sc": 14.9, "Cu": 33.6, "In": 39.7}}, "structure": {"cell": {"a": 8.145, "c": 3.518}, "sites": [["Sc", "3f", 0.3943, 0, 0], ["Sc", "3g", 0.7537, 0, 0.5], ["Cu", "1a", 0, 0, 0], ["In", "2d", "1/3", "2/3", 0.5]], "relaxed_in": "r²SCAN", "starting_structure": "a calculated one from the Alexandria database"}, "ground_state": {"method": "r²SCAN", "program": "our DFT code", "energy_above_hull_meV_per_atom": 20, "magnetic_order": "ferromagnetic"}, "run_times": {"this_property": ["Our DFT code, r²SCAN single point with Bader charges (9 atoms, 504 k-points, spin-polarised): 2.4 min on 4 vCPUs (AMD EPYC)."]}}